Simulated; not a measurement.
{"material": "amorphous Ti₆₀Ta₃₁Ba₉ oxide", "family": "optical oxide films and glasses", "design": {"base": "Ti", "second": "Ba", "second_percent": 9, "third": "Ta", "third_percent": 31, "fourth": null, "fourth_percent": 0}, "nominal_atomic_percent": {"Ba": 2.94, "O": 67.37, "Ta": 10.11, "Ti": 19.58}, "method": "One cell of this glass, which learned potentials quenched from the melt and DFT then relaxed. One cell's values scatter about the glass's. Springs kept the hot anions from pairing. So fast a quench leaves more disorder than a real glass has, and the composition may really crystallise or unmix. VASP then calculated the cells in r²SCAN+rVV10 at one k-point, without spin. A cell counts as relaxed if no force is over 0.15 eV/Å. A learned potential proposes how the ions follow a strain or a field, and directions in which it slides are pinned. That can leave one cell's modulus a fifth too high. The moduli are Voigt's averages, an upper bound. Neighbours are counted within 1.32 times the cation's usual distance to its three nearest anions, and their means are over the cations. The mean bond length averages each kind of bond's median. The formation energy is from the elements' crystals and molecules, whose runs had their own cutoff and k-meshes, with no correction. The electrons' responses are plain r²SCAN's. The spectrum is of independent electrons on a finer mesh, with the empty bands raised by HSE06's shift. Tauc's line is fitted where α is 30,000 to 200,000 per cm, and no gap is given where it ends well below the cells' lowest transitions. The index is at 633 nm, from ε∞ in a finite field, with that spectrum's dispersion.", "check_against_measurements": {"summary": "Against measurements on dense films and bulk glasses of oxides and oxynitrides, this method's mean error, and its root-mean-square error in a change, were: density 1% low and 5% (45 cases); Young's modulus 18% low and 21% (29 cases); index 1% high and 3% (34 cases); dielectric constant κ 3% low and 37% (76 cases); Tauc gap 13% low and 23% (31 cases, and 1 with no value). Over amorphous materials of all sorts, they were 1% high and 2% for 50 bond lengths, and 1% high and 13% for 53 coordination numbers. No formation energy or thermal conductivity was compared.", "properties": {"density": {"bar": "met", "least_change_taken_as_resolved": "12%"}, "Young's modulus": {"bar": "missed, with an error in a change of 21% (23% among films), against a bar of 11% and 64% for predicting no change", "least_change_taken_as_resolved": "26%"}, "refractive index": {"bar": "missed, with an error in a change of 4.1% among films, against a bar of 3.5% and 19% for predicting no change", "least_change_taken_as_resolved": "7%"}, "dielectric constant κ": {"bar": "missed, with an error in a change of 37% (45% among films), against a bar of 15% and 90% for predicting no change", "least_change_taken_as_resolved": "57%"}, "Tauc gap": {"bar": "missed, with an error in a change of 23%, against a bar of 9% and 39% for predicting no change", "least_change_taken_as_resolved": "26%"}, "mean bond length": {"bar": "missed, with an error in a change of 2.7% among films, against a bar of 2% and 22% for predicting no change", "least_change_taken_as_resolved": "4%"}, "mean coordination number": {"bar": "missed, with an error in a change of 13% (15% among films), against a bar of 10% and 69% for predicting no change", "least_change_taken_as_resolved": "17%"}}}, "atoms_in_the_cell": {"Ba": 3, "O": 66, "Ta": 10, "Ti": 19}, "density_g_per_cm3": 5.754, "youngs_modulus_gpa": 118.124, "mean_coordination": 6.312, "mean_bond_length_angstrom": 2.102, "formation_energy_ev_per_atom": -3.235, "static_dielectric_constant": 25.455, "refractive_index": 2.269, "tauc_gap_ev": 4.181, "bulk_modulus_gpa": 95.971, "shear_modulus_gpa": 45.613, "electronic_dielectric_constant": 4.889, "hse06_gap_between_levels_at_gamma_ev": 4.438, "failures": [], "structure_from_the_learned_potential": {"cubic_cell_side_angstrom": 10.687, "positions_angstrom": {"Ba": [[5.23, 8.354, 0.258], [7.141, 5.388, 7.979], [3.276, 1.675, 8.018]], "O": [[10.338, 8.308, 4.846], [6.703, 3.281, 10.536], [4.869, 4.572, 4.855], [7.125, 7.45, 2.391], [5.15, 6.709, 3.671], [10.568, 5.549, 5.1], [5.722, 1.99, 3.646], [9.124, 5.039, 0.934], [7.449, 1.397, 8.666], [2.287, 1.93, 10.632], [0.005, 1.57, 8.755], [6.136, 10.351, 2.691], [0.263, 2.923, 4.407], [1.481, 0.302, 6.737], [7.392, 4.417, 5.176], [5.18, 0.075, 7.56], [5.702, 2.547, 6.785], [6.463, 8.192, 8.658], [3.448, 4.248, 10.085], [8.151, 7.312, 10.62], [2.717, 3.717, 3.101], [3.931, 5.284, 1.63], [9.365, 0.682, 3.142], [0.034, 0.12, 0.73], [8.705, 7.702, 7.47], [4.3, 8.836, 2.715], [1.061, 6.274, 9.14], [6.549, 4.68, 2.045], [7.259, 7.345, 4.985], [9.471, 4.751, 8.859], [2.217, 8.626, 4.842], [9.372, 3.415, 6.519], [7.707, 9.709, 4.311], [1.395, 5.251, 0.997], [3.323, 0.713, 2.822], [2.828, 6.507, 7.686], [1.09, 0.088, 3.936], [0.047, 6.791, 2.779], [2.608, 7.7, 10.655], [8.639, 5.644, 3.371], [7.474, 9.997, 10.397], [4.369, 2.82, 1.32], [0.799, 3.775, 9.899], [2.402, 6.798, 2.989], [1.527, 9.039, 2.089], [5.118, 9.151, 5.267], [9.812, 10.142, 6.477], [7.483, 1.532, 5.356], [8.486, 3.041, 3.21], [9.725, 9.518, 9.183], [9.307, 8.796, 2.13], [2.898, 2.124, 5.309], [5.225, 6.896, 6.701], [7.244, 9.747, 6.808], [1.683, 9.926, 9.29], [0.855, 2.681, 1.756], [1.325, 3.874, 7.457], [5.691, 5.897, 10.072], [7.174, 1.593, 1.641], [3.876, 4.335, 7.555], [2.569, 5.812, 5.097], [3.847, 8.718, 8.305], [0.956, 8.563, 7.33], [5.222, 0.611, 0.207], [9.214, 2.459, 0.311], [10.529, 7.157, 0.447]], "Ta": [[8.94, 6.877, 1.797], [2.116, 8.078, 8.767], [0.341, 1.866, 0.074], [6.076, 8.626, 3.734], [2.488, 3.603, 1.093], [5.432, 8.821, 7.195], [9.51, 4.031, 4.696], [5.372, 4.507, 0.486], [10.537, 10.095, 2.423], [7.528, 0.845, 3.557]], "Ti": [[1.518, 7.079, 1.34], [1.949, 2.135, 3.964], [3.909, 5.681, 6.372], [10.516, 5.383, 10.282], [6.866, 5.844, 3.955], [2.795, 9.553, 3.32], [8.211, 8.553, 9.334], [3.658, 5.478, 3.476], [4.911, 1.206, 1.996], [2.367, 4.889, 8.633], [8.704, 8.686, 5.994], [6.769, 0.908, 7.113], [10.396, 3.369, 8.033], [5.989, 3.084, 5.134], [0.858, 9.737, 5.652], [6.969, 1.017, 10.473], [0.927, 6.897, 4.398], [8.052, 3.439, 1.449], [0.266, 10.365, 8.213]]}}, "structure_relaxed_by_dft": {"cubic_cell_side_angstrom": 10.651, "positions_angstrom": {"Ba": [[5.212, 8.373, 0.207], [7.12, 5.354, 7.957], [3.299, 1.643, 8.125]], "O": [[10.33, 8.597, 4.512], [6.672, 3.298, 10.466], [4.774, 4.506, 4.846], [7.051, 7.397, 2.369], [5.114, 6.664, 3.711], [10.484, 5.671, 5.101], [5.696, 2.005, 3.655], [9.115, 4.956, 0.921], [7.516, 1.415, 8.615], [2.219, 1.856, 0.051], [10.612, 1.517, 8.813], [6.114, 10.327, 2.679], [0.341, 3.018, 4.412], [1.484, 0.38, 6.764], [7.333, 4.417, 5.145], [5.18, 0.064, 7.547], [5.695, 2.554, 6.823], [6.481, 8.166, 8.608], [3.41, 4.195, 10.027], [8.084, 7.203, 10.549], [2.696, 3.669, 3.053], [3.925, 5.295, 1.624], [9.363, 0.67, 3.237], [0.079, 0.091, 1.017], [8.693, 7.681, 7.386], [4.287, 8.776, 2.661], [1.035, 6.252, 9.052], [6.534, 4.645, 2.014], [7.26, 7.34, 4.959], [9.428, 4.7, 8.832], [2.234, 8.597, 4.814], [9.329, 3.415, 6.489], [7.669, 9.671, 4.28], [1.41, 5.265, 0.927], [3.369, 0.734, 2.796], [2.846, 6.471, 7.675], [1.204, 0.164, 4.002], [0.013, 6.784, 2.743], [2.588, 7.703, 10.612], [8.604, 5.618, 3.338], [7.554, 9.969, 10.337], [4.332, 2.824, 1.273], [0.792, 3.727, 9.848], [2.356, 6.719, 2.964], [1.517, 8.993, 2.161], [5.075, 9.125, 5.239], [9.817, 10.101, 6.485], [7.443, 1.517, 5.363], [8.487, 3.034, 3.221], [9.798, 9.356, 9.178], [9.158, 8.758, 1.996], [2.994, 2.137, 5.331], [5.218, 6.851, 6.668], [7.227, 9.717, 6.756], [1.705, 9.898, 9.217], [0.68, 2.825, 1.71], [1.282, 3.833, 7.403], [5.585, 5.897, 9.988], [7.098, 1.626, 1.685], [3.835, 4.284, 7.507], [2.531, 5.814, 5.079], [3.849, 8.661, 8.278], [1.002, 8.506, 7.212], [5.325, 0.647, 0.165], [9.023, 2.255, 0.28], [10.473, 7.118, 0.408]], "Ta": [[8.874, 6.837, 1.757], [2.096, 8.025, 8.72], [0.252, 1.739, 0.202], [6.035, 8.604, 3.699], [2.416, 3.563, 1.064], [5.416, 8.765, 7.16], [9.51, 4.066, 4.688], [5.315, 4.494, 0.448], [10.425, 9.871, 2.71], [7.503, 0.866, 3.56]], "Ti": [[1.488, 7.086, 1.312], [2.003, 2.101, 4.012], [3.876, 5.648, 6.343], [10.489, 5.341, 10.234], [6.84, 5.844, 3.953], [2.83, 9.578, 3.298], [8.228, 8.484, 9.295], [3.631, 5.425, 3.449], [4.958, 1.235, 1.924], [2.33, 4.839, 8.576], [8.641, 8.722, 5.951], [6.738, 0.934, 7.098], [10.345, 3.307, 8.03], [5.928, 3.078, 5.139], [0.939, 9.743, 5.675], [7.126, 1.048, 10.43], [0.96, 6.926, 4.341], [8.003, 3.454, 1.469], [0.255, 10.357, 8.193]]}}, "run_times": ["melt and quench on the learned potential PET-MAD-S 1.6 (with VASP's single points, to correct its pressure), 6 runs (98 to 101 atoms): 6,879 to 9,375 s each on 4 vCPUs (AMD EPYC).", "r²SCAN+rVV10 relaxation in VASP, 6 runs (98 to 101 atoms): 857 to 4,050 s each on 16 vCPUs (AMD EPYC, Intel Xeon).", "r²SCAN response to a field in VASP, 4 runs (98 to 101 atoms): 2,697 to 3,599 s each on 16 vCPUs (AMD EPYC).", "r²SCAN+rVV10 force constants in VASP, 4 runs (98 to 101 atoms): 999 to 1,335 s each on 16 vCPUs (AMD EPYC, Intel Xeon).", "r²SCAN+rVV10 elastic constants in VASP, 6 runs (98 to 101 atoms): 926 to 1,793 s each on 16 vCPUs (AMD EPYC, Intel Xeon).", "HSE06 levels in VASP, 4 runs (98 to 101 atoms): 224 to 494 s each on 16 vCPUs (AMD EPYC, Intel Xeon).", "r²SCAN optical spectrum in VASP, 4 runs (98 to 101 atoms): 882 to 1,172 s each on 16 vCPUs (AMD EPYC, Intel Xeon)."]}